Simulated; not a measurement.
{"property": "binding energies and charge levels of a defect pair", "host": "wurtzite AlN", "formula": "AlN", "space_group": "P6_3mc", "defect": "C on a site of N next to Mg on a site of Al", "symbol": "C_N–Mg_Al", "method": "The defects' values and the gaps are calculated by DFT, and not measured. The main ones are the hybrid HSE06's, with PBE0's and r²SCAN's beside them where those were obtained. The program is the DFT code, a plane-wave PAW code, at 420 eV, with one mean-value k-point in each supercell. In every functional the cell is held at r²SCAN's lattice, and the host's sites and the distances between them are r²SCAN's. At each charge r²SCAN relaxed many starts in the small cell (sites, bonds made or broken, spins and random moves), and the best of those in the main cell. HSE06 then relaxed the best few at the charges that might be stable, with further starts where a carrier might settle on one atom. PBE0, whose gap is wider, relaxed HSE06's lowest states again. Charged cells have Kumagai and Oba's correction (Phys. Rev. B 89, 195205), by our own code, with the static permittivity. Band edges are the perfect crystal's in the same functional, a hybrid's from a coarse mesh plus r²SCAN's change to a fine one, and they aren't shifted to the measured gap. As a check of the size, r²SCAN's lowest structures were relaxed again in the large cell. There is no spin–orbit coupling, dispersion term or vibrational energy. Each run's spin is collinear and fixed. Open shells with no net spin were tried only on dangling bonds in a covalent crystal, or where some moments had turned over by themselves. Holes on separate anions were mostly tried only with parallel spins, so their net spin is undecided.", "known_error": "Against 60 measured levels of pairs, most of them in Si and none a deep one in an oxide, this method's HSE06 missed by 0.09 eV on average and by at most 0.42, so close levels or spins may be in the wrong order, and 14 of the 60 came out metastable or at or beyond a band's edge. Against 18 measured binding energies HSE06 missed by 0.21 eV on average and by at most 0.74, nearly always binding too strongly. Other functionals' values weren't checked against measurements. Levels in wide-gap oxides and nitrides are probably less sure, since they move with the share of exact exchange. The large cell moved about 95% of r²SCAN's levels and bindings by 0.09 eV or less, though it tends to move a layered host's further. Searching 61 defects again, with three times the random moves, found a lower state in HSE06 for 5 of them, by 0.2 to 0.5 eV, and at 7 of 183 stable charges.", "definitions": "The two parts are nearest neighbours of their kinds of site, and an interstitial lies beside its partner or on an atom beside it. A binding energy is the separate parts' energy less the pair's, so it's positive where they attract. At a fixed charge the parts share it in the cheapest way that their counted states allow, which may leave a hole (h⁺) or an electron (e⁻) to the crystal. At a given Fermi level each has its own stable charge, and electrons come and go at that level. A neutral defect is the lowest of its neutral state and its charged ones with their carriers given to the crystal, at the band's edge or self-trapped. Each charge has the lowest sites, shape and spin that were found for it, so a level may join states on unlike sites. Levels are thermodynamic. Stable charges, structures and unlabelled values are HSE06's. A level at or just beyond an edge is of a localised state, and may lie inside the real gap, above all where HSE06's is too narrow. Another functional's values are for the same charges, from its own valence band, and may lie outside its own gap. They're left out where no such state was obtained in it, or its lowest isn't counted. A state isn't counted if a carrier has over 30% of its weight spread on the far half of the atoms, so shallow, hydrogen-like levels are missing, and such a donor or acceptor shows as charged across the gap. Nor is one in which the host breaks down at an extreme charge, by joining its anions with more holes than the parts bring or by further atoms leaving their sites, though most that have a milder charge's shape do count, as do most pairs with v_O at +2. Such states weren't searched in full. A state's energy is its cell's less the perfect cell's, with its electrons exchanged at the valence band's top and no reservoir for its atoms. Its nearest atoms are in Å from its middle. An atom's moment is the spin in its share of the cell, which can be a neighbour's dangling bond's. A small v is a vacancy.", "notes_with_values_in_HSE06_unless_they_name_another_method": ["Some of these results are doubtful; see the notes after them."], "band_gap_eV": {"HSE06": 5.6, "PBE0": 6.32, "r2SCAN": 4.88}, "binding_energies": {"at_fixed_charge": [{"reaction": "C_N(+5) + Mg_Al(0) → C_N–Mg_Al(+5)", "binding_eV": {"HSE06": 2.89, "PBE0": 2.9}}, {"reaction": "C_N(+4) + Mg_Al(0) → C_N–Mg_Al(+4)", "binding_eV": {"HSE06": 2.98, "PBE0": 2.99, "r2SCAN": 2.54, "r2SCAN_in_the_large_cell": 2.61}}, {"reaction": "C_N(+1) + Mg_Al(-1) → C_N–Mg_Al(0)", "binding_eV": {"HSE06": 0.99, "PBE0": 1.0, "r2SCAN": 0.97, "r2SCAN_in_the_large_cell": 0.96}}, {"reaction": "C_N(0) + Mg_Al(-1) → C_N–Mg_Al(-1)", "binding_eV": {"HSE06": 0.43, "PBE0": 0.43, "r2SCAN": 0.4, "r2SCAN_in_the_large_cell": 0.41}}, {"reaction": "C_N(-1) + Mg_Al(-1) → C_N–Mg_Al(-2)", "binding_eV": {"HSE06": -0.96, "PBE0": -0.96, "r2SCAN": -0.95, "r2SCAN_in_the_large_cell": -0.94}}], "by_fermi_level_in_HSE06": [{"fermi_level": "the valence band's top", "reaction": "C_N(+5) + Mg_Al(0) → C_N–Mg_Al(+5)", "binding_eV": {"HSE06": 2.89}}, {"fermi_level": "mid-gap", "reaction": "C_N(-1) + Mg_Al(-1) → C_N–Mg_Al(-1) + e⁻", "binding_eV": {"HSE06": -0.69}}, {"fermi_level": "the conduction band's bottom", "reaction": "C_N(-1) + Mg_Al(-1) → C_N–Mg_Al(-2)", "binding_eV": {"HSE06": -0.96}}], "between_neutral_defects_in_HSE06": {"binding_eV": {"HSE06": 1.03}, "with_their_carriers_in_the_crystal": []}, "further_apart_in_r2SCAN": {"charge": -2, "about": "Some pairings beyond nearest neighbours, on the nearest pair's kinds of site, each relaxed once at its spin, with no search. A negative energy means that it's bound more strongly.", "pairings": [{"sites_apart_Å": 3.08, "energy_above_the_nearest_pair_eV": {"r2SCAN": -0.57}}, {"sites_apart_Å": 3.64, "energy_above_the_nearest_pair_eV": {"r2SCAN": -0.55}}, {"sites_apart_Å": 3.64, "energy_above_the_nearest_pair_eV": {"r2SCAN": -0.54}}, {"sites_apart_Å": 4.37, "energy_above_the_nearest_pair_eV": {"r2SCAN": -0.54}}, {"sites_apart_Å": 4.37, "energy_above_the_nearest_pair_eV": {"r2SCAN": -0.51}}]}}, "stable_charges_in_HSE06": [5, 4, 0, -1, -2], "charge_transition_levels": [{"transition": "(+5/+4)", "above_valence_band_eV": {"HSE06": 0.02, "PBE0": 0.39}, "below_conduction_band_in_HSE06_eV": 5.58}, {"transition": "(+4/0)", "above_valence_band_eV": {"HSE06": 0.86, "PBE0": 1.24, "r2SCAN": 0.14, "r2SCAN_in_the_large_cell": 0.15}, "below_conduction_band_in_HSE06_eV": 4.74}, {"transition": "(0/-1)", "above_valence_band_eV": {"HSE06": 1.28, "PBE0": 1.64, "r2SCAN": 0.8, "r2SCAN_in_the_large_cell": 0.78}, "below_conduction_band_in_HSE06_eV": 4.32}, {"transition": "(-1/-2)", "above_valence_band_eV": {"HSE06": 3.07, "PBE0": 3.45, "r2SCAN": 2.58, "r2SCAN_in_the_large_cell": 2.58}, "below_conduction_band_in_HSE06_eV": 2.53}], "levels_of_metastable_charges_between": [{"transition": "(+4/+3)", "above_valence_band_eV": {"HSE06": 1.05, "r2SCAN": 0.2}, "below_conduction_band_in_HSE06_eV": 4.54}, {"transition": "(+3/+2)", "above_valence_band_eV": {"HSE06": 0.72, "r2SCAN": 0.26}, "below_conduction_band_in_HSE06_eV": 4.88}, {"transition": "(+2/+1)", "above_valence_band_eV": {"HSE06": 1.19, "r2SCAN": 0.12}, "below_conduction_band_in_HSE06_eV": 4.41}, {"transition": "(+1/0)", "above_valence_band_eV": {"HSE06": 0.49, "r2SCAN": -0.01}, "below_conduction_band_in_HSE06_eV": 5.11}], "parts_alone": {"C_N": {"stable_charges_in_HSE06": [5, 4, 1, 0, -1], "charge_transition_levels": [{"transition": "(+5/+4)", "above_valence_band_eV": {"HSE06": 0.11, "PBE0": 0.48, "r2SCAN": -0.63, "r2SCAN_in_the_large_cell": -0.66}, "below_conduction_band_in_HSE06_eV": 5.49}, {"transition": "(+4/+1)", "above_valence_band_eV": {"HSE06": 0.26, "PBE0": 0.64, "r2SCAN": -0.43, "r2SCAN_in_the_large_cell": -0.46}, "below_conduction_band_in_HSE06_eV": 5.33}, {"transition": "(+1/0)", "above_valence_band_eV": {"HSE06": 0.71, "PBE0": 1.08, "r2SCAN": 0.24, "r2SCAN_in_the_large_cell": 0.24}, "below_conduction_band_in_HSE06_eV": 4.89}, {"transition": "(0/-1)", "above_valence_band_eV": {"HSE06": 1.69, "PBE0": 2.06, "r2SCAN": 1.22, "r2SCAN_in_the_large_cell": 1.22}, "below_conduction_band_in_HSE06_eV": 3.91}], "levels_of_metastable_charges_between": [{"transition": "(+4/+3)", "above_valence_band_eV": {"HSE06": 0.43, "PBE0": 0.81, "r2SCAN": -0.13, "r2SCAN_in_the_large_cell": -0.15}, "below_conduction_band_in_HSE06_eV": 5.16}, {"transition": "(+3/+2)", "above_valence_band_eV": {"HSE06": 0.47, "PBE0": 0.85, "r2SCAN": -0.67, "r2SCAN_in_the_large_cell": -0.75}, "below_conduction_band_in_HSE06_eV": 5.12}]}, "Mg_Al": {"stable_charges_in_HSE06": [0, -1], "charge_transition_levels": [{"transition": "(0/-1)", "above_valence_band_eV": {"HSE06": 0.68, "PBE0": 1.04, "r2SCAN": 0.29, "r2SCAN_in_the_large_cell": 0.3}, "below_conduction_band_in_HSE06_eV": 4.92}]}}, "states": [{"method": "HSE06", "charge": 6, "stable_for_fermi_levels_eV": null, "net_spin_μB": 0, "structure": "One C lies between the sites, with 2 N at 1.22 to 1.23 Å, 1 Mg at 2.27 Å and 1 Al at 2.33 Å. One Mg lies between the sites, with 3 N at 1.94 to 2.05 Å, 1 C at 2.27 Å and 1 Al at 2.50 Å. A 4-fold site of N is empty, 2.68 Å from the C and 1.67 Å from the Mg. A 4-fold site of Al is empty, 1.16 Å from the C and 1.20 Å from the Mg. The two empty sites are 1.89 Å apart. Those two atoms are 2.27 Å apart. Of the host's other atoms, these have drawn together: Al–N from 3.08 to 2.12 Å, Al–Al from 3.07 to 2.54 Å, Al–Al from 3.07 to 2.54 Å and Al–N from 3.08 to 2.01 Å. Of the host's other atoms, these have drawn apart: Al–N from 1.90 to 3.20 Å.", "energy_eV": {"HSE06": -1248.109}, "of_which_Kumagai_Oba_correction_eV": 6.789}, {"method": "HSE06", "charge": 5, "stable_for_fermi_levels_eV": [0.0, 0.02], "net_spin_μB": 1, "structure": "One C lies between the sites, with 2 N at 1.23 Å, 1 Mg at 2.27 Å and 1 Al at 2.32 Å. One Mg lies between the sites, with 3 N at 1.98 to 2.17 Å, 1 C at 2.27 Å and 1 Al at 2.55 Å. A 4-fold site of N is empty, 2.68 Å from the C and 1.46 Å from the Mg. A 4-fold site of Al is empty, 1.13 Å from the C and 1.19 Å from the Mg. The two empty sites are 1.89 Å apart. Those two atoms are 2.27 Å apart. Of the host's other atoms, these have drawn together: Al–N from 3.08 to 2.19 Å, Al–Al from 3.07 to 2.56 Å, Al–Al from 3.07 to 2.56 Å and Al–N from 3.08 to 2.05 Å. Of the host's other atoms, these have drawn apart: Al–N from 1.90 to 3.10 Å. Its largest moments, in μB, are 0.28 on Mg, 0.18 on Al and 0.18 on Al.", "energy_eV": {"HSE06": -1248.747}, "of_which_Kumagai_Oba_correction_eV": 4.724, "nearest_atoms": ["C -1.01 0.07 1.04", "Mg 0.15 -0.31 -0.87", "N -0.44 -0.26 2.08", "N -1.64 0.48 0.07", "N -0.31 -2.20 -0.50", "N -0.30 -0.36 -2.89", "Al 2.97 -0.41 0.26", "Al 1.23 2.58 0.27", "Al -2.20 0.76 2.92", "Al -0.36 -2.30 -2.39", "Al 1.29 0.61 -3.15", "Al -1.91 0.57 -3.01"]}, {"method": "HSE06", "charge": 4, "stable_for_fermi_levels_eV": [0.02, 0.86], "net_spin_μB": 0, "structure": "One C lies between the sites, with 2 N at 1.23 Å, 1 Mg at 2.25 Å and 1 Al at 2.31 Å. One Mg lies between the sites, with 3 N at 2.01 to 2.22 Å, 1 C at 2.25 Å and 1 Al at 2.59 Å. A 4-fold site of N is empty, 2.69 Å from the C and 1.38 Å from the Mg. A 4-fold site of Al is empty, 1.13 Å from the C and 1.18 Å from the Mg. The two empty sites are 1.89 Å apart. Those two atoms are 2.25 Å apart. Of the host's other atoms, these have drawn together: Al–N from 3.08 to 2.21 Å and Al–N from 3.08 to 2.12 Å. Of the host's other atoms, these have drawn apart: Al–N from 1.90 to 3.07 Å.", "energy_eV": {"HSE06": -1248.73}, "of_which_Kumagai_Oba_correction_eV": 3.021, "nearest_atoms": ["C -1.04 0.05 1.02", "Mg 0.20 -0.29 -0.83", "N -1.69 0.46 0.06", "N -0.49 -0.27 2.07", "Al 1.24 2.35 0.20", "Al 2.81 -0.30 0.20", "N -0.33 -2.19 -0.50", "N -0.31 -0.36 -2.89", "Al -2.20 0.74 2.90", "Al -0.37 -2.28 -2.38", "Al 1.29 0.62 -3.10", "Al -1.92 0.57 -3.00"], "next_state_found": {"method": "HSE06", "higher_by_eV": {"HSE06": 0.27}, "net_spin_μB": 0, "structure": "One Mg lies 0.43 Å from a 4-fold site of Al, with 3 N at 1.99 to 2.12 Å and 1 C at 2.30 Å. One C lies between the sites, with 3 N at 1.37 to 1.40 Å, 2 Al at 2.21 Å and 1 Mg at 2.30 Å. A 4-fold site of N is empty, 1.52 Å from the Mg and 3.53 Å from the C. Those two atoms are 2.30 Å apart. Of the host's other atoms, these have drawn apart: N–Al from 1.89 to 2.59 Å and N–Al from 1.89 to 2.51 Å."}}, {"method": "HSE06", "charge": 3, "stable_for_fermi_levels_eV": null, "net_spin_μB": 1, "structure": "One C lies 0.34 Å from a 4-fold site of N, with 1 N at 1.16 Å, 1 Al at 1.95 Å and 1 Mg at 2.47 Å. One Mg lies 0.41 Å from a 4-fold site of Al, with 3 N at 1.95 to 2.12 Å and 1 C at 2.47 Å. A 4-fold site of N is empty, 3.40 Å from the C and 1.71 Å from the Mg. Those two atoms are 2.47 Å apart. Of the host's other atoms, these have drawn apart: N–Al from 1.89 to 3.12 Å. Its largest moments, in μB, are 0.21 on Mg, 0.20 on Al and 0.19 on Al.", "energy_eV": {"HSE06": -1247.676}, "of_which_Kumagai_Oba_correction_eV": 1.734}, {"method": "HSE06", "charge": 2, "stable_for_fermi_levels_eV": null, "net_spin_μB": 0, "structure": "One C lies 0.39 Å from a 4-fold site of N, with 1 N at 1.16 Å, 1 Al at 1.94 Å and 1 Mg at 2.46 Å. One Mg lies 0.40 Å from a 4-fold site of Al, with 3 N at 1.97 to 2.16 Å and 1 C at 2.46 Å. A 4-fold site of N is empty, 3.43 Å from the C and 1.66 Å from the Mg. Those two atoms are 2.46 Å apart. Of the host's other atoms, these have drawn apart: N–Al from 1.89 to 3.10 Å.", "energy_eV": {"HSE06": -1246.954}, "of_which_Kumagai_Oba_correction_eV": 0.812}, {"method": "HSE06", "charge": 1, "stable_for_fermi_levels_eV": null, "net_spin_μB": 1, "structure": "One C lies 0.71 Å from a 4-fold site of N, with 1 N at 1.58 Å, 3 Al at 1.94 to 2.25 Å and 1 Mg at 2.37 Å. One Mg lies on a 4-fold site of Al, with 3 N at 1.99 to 2.04 Å and 1 C at 2.37 Å. Those two atoms are 2.37 Å apart. Of the host's other atoms, these have drawn together: Al–N from 3.08 to 2.28 Å. Of the host's other atoms, these have drawn apart: Al–N from 1.90 to 3.32 Å. Its largest moments, in μB, are 0.65 on C.", "energy_eV": {"HSE06": -1245.765}, "of_which_Kumagai_Oba_correction_eV": 0.211}, {"method": "HSE06", "charge": 0, "stable_for_fermi_levels_eV": [0.86, 1.28], "net_spin_μB": 2, "structure": "One C lies on a 4-fold site of N, with 3 Al at 1.95 to 2.03 Å and 1 Mg at 2.24 Å. One Mg lies on a 4-fold site of Al, with 3 N at 1.99 Å and 1 C at 2.24 Å. Those two atoms are 2.24 Å apart. Its largest moments, in μB, are 1.30 on C.", "energy_eV": {"HSE06": -1245.277}, "of_which_Kumagai_Oba_correction_eV": 0, "nearest_atoms": ["C 0.00 -0.03 1.12", "Mg 0.00 0.03 -1.12", "Al -0.01 -1.92 1.58", "N -0.01 -1.91 -1.56", "N -1.68 1.01 -1.56", "N 1.67 1.01 -1.56", "Al 1.64 1.05 1.58", "Al -1.65 1.05 1.58"], "next_state_found": {"method": "HSE06", "higher_by_eV": {"HSE06": 0.07}, "net_spin_μB": 0, "structure": "One C lies 0.30 Å from a 4-fold site of N, with 3 Al at 1.95 Å and 1 Mg at 2.42 Å. One Mg lies on a 4-fold site of Al, with 3 N at 1.97 to 1.98 Å and 1 C at 2.42 Å. Those two atoms are 2.42 Å apart."}}, {"method": "HSE06", "charge": -1, "stable_for_fermi_levels_eV": [1.28, 3.07], "net_spin_μB": 1, "structure": "One C lies on a 4-fold site of N, with 3 Al at 1.91 Å and 1 Mg at 2.16 Å. One Mg lies on a 4-fold site of Al, with 3 N at 2.01 Å and 1 C at 2.16 Å. Those two atoms are 2.16 Å apart. Its largest moments, in μB, are 0.67 on C.", "energy_eV": {"HSE06": -1243.999}, "of_which_Kumagai_Oba_correction_eV": 0.194, "nearest_atoms": ["C 0.00 0.00 1.08", "Mg 0.00 0.00 -1.08", "Al -1.62 0.94 1.48", "Al 1.62 0.94 1.47", "Al 0.00 -1.87 1.48", "N 1.67 0.97 -1.64", "N -1.67 0.97 -1.64", "N 0.00 -1.93 -1.64"], "next_state_found": {"method": "HSE06", "higher_by_eV": {"HSE06": 0.11}, "net_spin_μB": 1, "structure": "One C lies on a 4-fold site of N, with 3 Al at 1.91 to 1.93 Å and 1 Mg at 2.12 Å. One Mg lies on a 4-fold site of Al, with 3 N at 2.01 to 2.04 Å and 1 C at 2.12 Å. Those two atoms are 2.12 Å apart. Its largest moments, in μB, are 0.69 on C."}}, {"method": "HSE06", "charge": -2, "stable_for_fermi_levels_eV": [3.07, 5.6], "net_spin_μB": 0, "structure": "One C lies on a 4-fold site of N, with 3 Al at 1.86 Å and 1 Mg at 2.09 Å. One Mg lies on a 4-fold site of Al, with 3 N at 2.05 Å and 1 C at 2.09 Å. Those two atoms are 2.09 Å apart.", "energy_eV": {"HSE06": -1240.931}, "of_which_Kumagai_Oba_correction_eV": 0.79, "nearest_atoms": ["C 0.00 0.00 1.04", "Mg 0.00 0.00 -1.04", "Al 1.58 0.91 1.42", "Al -1.58 0.91 1.42", "Al 0.00 -1.82 1.42", "N -1.67 0.97 -1.73", "N 1.67 0.97 -1.73", "N 0.00 -1.94 -1.73", "Al 0.00 0.00 3.67"], "next_state_found": {"method": "HSE06", "higher_by_eV": {"HSE06": 0.19}, "net_spin_μB": 0, "structure": "One C lies on a 4-fold site of N, with 3 Al at 1.85 to 1.87 Å and 1 Mg at 2.02 Å. One Mg lies on a 4-fold site of Al, with 1 C at 2.02 Å and 3 N at 2.03 to 2.07 Å. Those two atoms are 2.02 Å apart."}}], "search": {"charges_tried": [-4, -3, -2, -1, 0, 1, 2, 3, 4, 5, 6], "r2SCAN_relaxations_in_the_small_cell": 829, "r2SCAN_relaxations_in_the_main_cell": 76, "HSE06_relaxations": 49}, "host_crystal": {"lattice": "relaxed in r²SCAN", "primitive_cell_Å": ["3.1066 0.0000 0.0000", "-1.5533 2.6904 0.0000", "0.0000 0.0000 4.9785"], "atoms_Å": ["Al 0.0000 1.7936 0.0010", "Al 1.5533 0.8968 2.4902", "N 0.0000 1.7936 1.9008", "N 1.5533 0.8968 4.3900"], "static_permittivity_in_r2SCAN_xx_yy_zz": [7.7, 7.7, 9.1], "supercells": {"small": {"atoms": 72, "nearest_image_Å": 9.6}, "main": {"atoms": 160, "nearest_image_Å": 12.4, "matrix": [[-4, 0, 0], [1, -2, 2], [2, 5, 0]], "k_point": [0.188, 0.145, 0.25]}, "large": {"atoms": 320, "nearest_image_Å": 15.9}}}, "notes_on_the_results": {"notes_with_values_in_HSE06_unless_they_name_another_method": ["C_N–Mg_Al(+5) is metastable: in r²SCAN the same atoms are 0.37 eV lower as another defect, which isn't counted and wasn't itself searched. There: One C lies 0.58 Å from a 4-fold site of Al, with 3 N at 1.39 to 1.46 Å and 1 Mg at 2.41 Å. One Mg lies between the sites, with 4 N at 2.10 to 2.46 Å, 1 C at 2.41 Å and 4 Al at 2.49 to 2.72 Å. A 4-fold site of N is empty, 2.46 Å from the C and 1.32 Å from the Mg. Those two atoms are 2.41 Å apart. Of the host's other atoms, these have drawn together: Al–Al from 3.07 to 2.58 Å, Al–Al from 3.07 to 2.48 Å, Al–Al from 3.07 to 2.53 Å and Al–N from 3.08 to 1.95 Å. Its largest moments, in μB, are 0.29 on Mg, 0.20 on Al and 0.14 on Al.", "C_N–Mg_Al(+5) has a charge correction of 4.7 eV, so its energy is less sure.", "C_N–Mg_Al(+5) fits a point charge poorly, so its correction may be off by 0.4 eV, by a rough estimate.", "C_N–Mg_Al(+4) is metastable: in r²SCAN the same atoms are 0.30 eV lower as another defect, which isn't counted and wasn't itself searched. There: One Mg lies between the sites, with 3 N at 2.11 to 2.25 Å, 1 C at 2.13 Å and 3 Al at 2.52 to 2.71 Å. One C lies 0.69 Å from a 4-fold site of Al, with 3 N at 1.36 to 1.44 Å and 1 Mg at 2.13 Å. A 4-fold site of N is empty, 1.02 Å from the Mg and 2.57 Å from the C. Those two atoms are 2.13 Å apart. Of the host's other atoms, these have drawn together: Al–Al from 3.07 to 2.51 Å, Al–Al from 3.07 to 2.51 Å and Al–N from 3.08 to 1.96 Å.", "C_N–Mg_Al(+4) has a charge correction of 3.0 eV, so its energy is less sure.", "C_N–Mg_Al(+4) fits a point charge poorly, so its correction may be off by 0.3 eV, by a rough estimate.", "C_N–Mg_Al(0) has another spin within 0.1 eV, so its spin is undecided.", "C_N(+5) has a charge correction of 4.5 eV, so its energy is less sure.", "C_N(+5) fits a point charge poorly, so its correction may be off by 0.3 eV, by a rough estimate.", "C_N(+4) has a charge correction of 2.9 eV, so its energy is less sure.", "C_N(+4) fits a point charge poorly, so its correction may be off by 0.2 eV, by a rough estimate."]}, "run_times": ["search of many r²SCAN relaxations, four at a time, in the small cell, 15 runs (72 atoms): 410 to 1,241 s each on 16 vCPUs (AMD EPYC, Intel Xeon).", "r²SCAN relaxation, in the main cell, 83 runs: 22 to 216 s each on 8 vCPUs (AMD EPYC, Intel Xeon).", "HSE06 band edges, in the primitive cell (4 atoms): 8 s on 32 vCPUs (AMD EPYC).", "r²SCAN band edges, in the primitive cell, 2 runs (4 atoms): 6 to 10 s each on 32 vCPUs (AMD EPYC).", "HSE06 relaxation, in the main cell, 50 runs: 5 to 16 s each on one H100.", "r²SCAN relaxation, in the large cell: 29 s on 32 vCPUs (AMD EPYC).", "r²SCAN relaxation, in the large cell, 5 runs: 5 to 9 s each on one H100.", "PBE0 relaxation, in the main cell, 6 runs: 4 to 7 s each on one H100.", "PBE0 band edges, in the primitive cell (4 atoms): 9 s on 32 vCPUs (AMD EPYC)."]}